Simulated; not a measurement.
{"material": "amorphous SiO₂/largely crystalline HfO₂ with an oxide layer of 75% Ge and 25% Sr", "family": "dipole layers between amorphous silica and largely crystalline hafnia", "design": {"dopant": "Ge", "codopant": "Sr", "share": 25}, "added_cations_1e14_per_cm2": {"Ge": 5.44, "Sr": 1.81}, "method": "Learned potentials made this structure. NEP89 quenched the two films, and PET-MAD relaxed them, and then, with every mass set to 25 u, melted the middle of the stack at 5000 K, held it at 3200 K for 4.5 ps, cooled it to 1400 K in 9 ps and then to 100 K, and relaxed it. r²SCAN at 500 eV (PAW, Γ point, dipole correction) then relaxed it for up to 12 steps, towards 0.12 eV/Å. Atoms tagged 0 stayed where the potentials put them, and those tagged 2 moved as one body. The undoped stacks' and crystalline oxides' values were calculated beforehand in the DFT code, with the same PAW files. A threshold shift is the vacuum step of a blank, which is the same stack with a layer of HfO₂, less this stack's.", "check_against_measurements": "This method missed its check: for six elements, differences between mean shifts were 0.32 V off, where 0.25 was allowed and predicting no change gives 0.44. That supports a large change's direction, and not its size. The other quantities are unchecked. No measured shift was compared for Ge. Measured with Sr alone, in other stacks: the most negative of five caps of unknown dose (Kirsch et al., Applied Physics Letters, 2008), whose shifts were 0.25 to 0.6 V in size (Sivasubramani et al., VLSI Symposium 2007).", "limits": "There is no silicon channel, gate metal or fixed charge, and the layer was put at the interface by hand. The potentials have no explicit long-range electrostatics. PET-MAD's energies favour large dipoles more than r²SCAN's do, so it probably exaggerates differences between layers. The slab's free faces can set its gap. The melt's height is fixed by an assumed volume for each oxide, which the added thickness mostly repeats.", "note": "This is one small glass. Its step scatters from glass to glass by 0.6 to 1.2 V, depending on the layer, so only the mean of many is a prediction. A state's shares are as the DFT code divides it among the atoms, and another division would give other shares.", "zero_of_the_shifts": "The blank only adds HfO₂ to HfO₂, which should shift nothing, yet its vacuum step lies 0.26 ± 0.05 V from that of the stack with no layer, for an unknown cause. So the zero of these shifts is unsure by about that much, and those from the blank were mostly more negative than the measured ones.", "threshold_shift_of_all_cells_V": {"mean": -0.5, "standard_error": 0.07, "cells": 128, "mean_from_the_stack_with_no_layer": -0.235}, "r2SCAN": {"vacuum_step_hafnia_less_silica_eV": -0.356, "slab_gap_eV": 3.64, "highest_filled_state_shares": {"O": 0.95, "Si": 0.0, "Hf": 0.05, "Ge": 0.0, "Sr": 0.0}, "lowest_empty_state_shares": {"O": 0.64, "Si": 0.06, "Hf": 0.05, "Ge": 0.22, "Sr": 0.02}, "threshold_shift_V": -1.039, "largest_force_left_eV_per_angstrom": 0.081, "dopants": {"Ge": {"effective_coordination_number": 3.97, "oxygen_bond_angstrom": 1.754, "share_of_its_oxygens_on_Si": 0.16, "share_of_its_oxygens_on_Hf": 0.58}, "Sr": {"effective_coordination_number": 4.64, "oxygen_bond_angstrom": 2.475, "share_of_its_oxygens_on_Si": 0.33, "share_of_its_oxygens_on_Hf": 0.67}}, "Si_O_Si_bridges": 46, "oxygens_on_one_Si": 4, "O_O_bonds": 0}, "structure_from_the_learned_potentials": {"cell_angstrom": [10.5, 10.5, 29.0], "elements": "O O Si O Si O O O O O Si Si O O O O O O O Si O O Si O O O O O Si O O O O Si O Si O Si O O Si O O O Si O O O Si O Si Si Si Si Si O O O O O O O O O Si Si Si Si O Si O Si O O O Hf O O O O O O O Hf Hf O O O O O Hf Hf O O O O O O Hf Hf O O Hf O Hf O O Hf Hf O Hf Hf O O Hf O Hf O O Hf O O O O O O Hf O Hf O O Hf O O O Hf O Hf Hf O O Hf Hf O O O Ge O O O O Ge O Ge Sr Ge Ge O O O O O O O Ge Sr", "tags": "1110110010000111110001001100101010111010100110110100000000110000011111112122121211122221112122111121111112211221122212222121222211221112112221121111111111111111111111", "positions_angstrom": [[2.172, 3.435, 11.855], [10.321, 4.695, 9.594], [2.156, 0.55, 9.452], [2.556, 7.418, 8.656], [1.192, 2.126, 11.845], [7.704, 1.63, 12.891], [2.048, 0.667, 7.829], [3.734, 3.728, 5.896], [1.634, 9.559, 9.784], [0.396, 8.59, 7.612], [4.088, 7.032, 8.306], [5.14, 9.681, 6.777], [4.251, 5.845, 7.218], [4.218, 3.397, 10.202], [6.357, 9.129, 10.236], [8.152, 4.1, 12.227], [0.302, 7.311, 9.959], [0.223, 5.665, 12.114], [7.866, 5.01, 7.507], [4.957, 4.532, 6.58], [5.914, 10.472, 7.978], [8.25, 10.496, 9.197], [1.022, 4.642, 8.469], [4.654, 8.32, 7.516], [6.254, 1.544, 10.125], [6.174, 5.714, 11.812], [7.579, 8.41, 7.807], [7.849, 2.363, 8.246], [8.724, 2.594, 12.113], [9.134, 9.117, 5.735], [10.282, 2.535, 12.536], [1.551, 3.405, 7.558], [7.064, 4.253, 9.863], [1.189, 8.236, 8.96], [5.87, 10.297, 12.8], [10.147, 5.992, 10.625], [5.018, 7.958, 12.042], [7.139, 3.821, 8.326], [3.594, 5.617, 11.645], [9.204, 5.132, 5.364], [3.042, 4.342, 10.797], [6.347, 9.361, 5.701], [3.873, 10.435, 6.104], [2.274, 4.902, 9.493], [6.252, 9.027, 11.868], [7.524, 7.031, 5.62], [8.55, 6.246, 10.75], [1.2, 1.568, 10.318], [2.306, 0.413, 6.246], [3.676, 0.833, 10.006], [7.704, 5.474, 5.958], [7.001, 9.549, 8.802], [0.225, 5.644, 5.751], [2.143, 3.384, 6.016], [7.676, 8.526, 6.182], [5.615, 3.677, 7.797], [6.231, 4.824, 5.552], [2.024, 1.841, 5.512], [4.904, 6.697, 9.66], [8.823, 2.085, 10.603], [0.423, 7.21, 5.295], [0.58, 5.734, 7.345], [1.295, 9.807, 5.58], [1.266, 4.502, 5.187], [0.193, 8.676, 6.02], [4.884, 6.535, 11.281], [7.488, 5.104, 11.145], [7.783, 1.482, 9.569], [7.714, 8.561, 12.378], [6.11, 1.378, 13.189], [4.91, 2.01, 12.205], [4.754, 1.918, 10.583], [9.168, 6.913, 21.979], [1.357, 6.184, 14.677], [7.419, 9.666, 23.752], [5.671, 8.377, 23.372], [5.26, 7.795, 18.938], [2.173, 4.393, 21.789], [7.459, 7.801, 16.901], [3.922, 1.983, 23.811], [0.594, 5.548, 20.04], [2.418, 7.672, 18.96], [5.795, 5.446, 17.934], [9.175, 3.135, 23.377], [0.42, 0.549, 22.278], [5.676, 4.385, 21.792], [0.424, 1.983, 23.806], [3.878, 10.494, 20.035], [8.659, 10.336, 17.78], [8.472, 9.614, 15.04], [9.169, 8.378, 23.371], [9.197, 9.792, 19.727], [3.916, 9.668, 23.747], [7.42, 7.226, 23.799], [4.02, 2.793, 20.01], [8.079, 2.443, 16.458], [3.873, 5.369, 19.753], [7.633, 8.418, 19.754], [7.42, 5.794, 22.272], [7.292, 1.579, 18.059], [2.27, 10.325, 17.941], [3.916, 5.242, 15.993], [5.823, 9.53, 19.701], [0.459, 3.017, 20.137], [1.957, 9.456, 19.714], [3.918, 7.228, 23.798], [3.92, 4.423, 23.744], [2.166, 3.868, 19.642], [10.018, 2.988, 15.947], [0.416, 9.669, 23.743], [3.919, 5.796, 22.272], [7.209, 6.794, 18.625], [7.204, 5.483, 20.204], [7.424, 1.981, 23.813], [3.921, 0.549, 22.284], [0.422, 4.424, 23.74], [3.902, 6.623, 17.904], [5.674, 9.636, 21.794], [2.171, 6.916, 21.974], [5.675, 3.132, 23.379], [2.173, 1.664, 21.99], [10.27, 8.166, 16.983], [5.67, 6.91, 21.982], [0.418, 0.293, 20.159], [2.168, 9.639, 21.789], [9.173, 4.388, 21.789], [2.173, 3.135, 23.375], [5.674, 1.66, 21.997], [3.885, 1.457, 18.309], [7.458, 0.451, 20.121], [9.171, 1.664, 21.993], [7.422, 0.547, 22.286], [1.899, 5.657, 17.523], [3.679, 8.164, 16.599], [9.236, 7.09, 14.067], [2.169, 8.38, 23.368], [0.114, 8.35, 19.724], [5.614, 4.102, 19.584], [0.42, 5.798, 22.267], [7.425, 4.422, 23.747], [9.164, 9.639, 21.792], [9.438, 4.146, 19.568], [0.439, 6.861, 18.416], [0.421, 7.228, 23.794], [5.744, 0.218, 18.136], [3.84, 0.742, 16.249], [8.741, 8.923, 16.633], [5.536, 2.736, 17.882], [1.532, 3.566, 15.421], [0.092, 1.184, 15.244], [7.637, 3.075, 19.356], [2.183, 5.118, 15.83], [10.143, 3.679, 17.739], [2.971, 9.728, 16.385], [6.318, 4.102, 15.842], [8.926, 8.729, 13.606], [10.354, 5.767, 13.864], [10.315, 9.645, 13.029], [1.966, 9.591, 14.932], [5.75, 2.086, 14.555], [2.502, 2.8, 17.994], [9.088, 5.995, 18.449], [1.803, 1.058, 12.933], [9.5, 4.472, 14.677], [0.804, 0.101, 14.126], [3.358, 2.272, 14.497]]}, "structure_after_r2SCAN": {"cell_angstrom": [10.5, 10.5, 29.0], "elements": "O O Si O Si O O O O O Si Si O O O O O O O Si O O Si O O O O O Si O O O O Si O Si O Si O O Si O O O Si O O O Si O Si Si Si Si Si O O O O O O O O O Si Si Si Si O Si O Si O O O Hf O O O O O O O Hf Hf O O O O O Hf Hf O O O O O O Hf Hf O O Hf O Hf O O Hf Hf O Hf Hf O O Hf O Hf O O Hf O O O O O O Hf O Hf O O Hf O O O Hf O Hf Hf O O Hf Hf O O O Ge O O O O Ge O Ge Sr Ge Ge O O O O O O O Ge Sr", "tags": "1110110010000111110001001100101010111010100110110100000000110000011111112122121211122221112122111121111112211221122212222121222211221112112221121111111111111111111111", "positions_angstrom": [[2.195, 3.376, 11.843], [10.303, 4.662, 9.55], [2.165, 0.538, 9.446], [2.556, 7.418, 8.656], [1.236, 2.06, 11.822], [7.752, 1.532, 12.813], [2.048, 0.667, 7.829], [3.734, 3.728, 5.896], [1.633, 9.553, 9.783], [0.396, 8.59, 7.612], [4.088, 7.032, 8.306], [5.14, 9.681, 6.777], [4.251, 5.845, 7.218], [4.231, 3.366, 10.205], [6.317, 9.093, 10.19], [8.166, 4.032, 12.222], [0.303, 7.283, 9.934], [0.294, 5.542, 12.027], [7.866, 5.01, 7.507], [4.957, 4.532, 6.58], [5.914, 10.472, 7.978], [8.25, 10.485, 9.21], [1.022, 4.642, 8.469], [4.654, 8.32, 7.516], [6.27, 1.53, 10.109], [6.189, 5.665, 11.807], [7.579, 8.41, 7.807], [7.849, 2.363, 8.246], [8.769, 2.537, 12.089], [9.134, 9.117, 5.735], [10.32, 2.432, 12.53], [1.551, 3.405, 7.558], [7.068, 4.238, 9.861], [1.189, 8.236, 8.96], [5.918, 10.206, 12.763], [10.166, 5.949, 10.592], [5.033, 7.9, 12.024], [7.139, 3.821, 8.326], [3.606, 5.573, 11.632], [9.204, 5.132, 5.364], [3.043, 4.301, 10.796], [6.347, 9.361, 5.701], [3.873, 10.435, 6.104], [2.271, 4.883, 9.499], [6.27, 8.95, 11.819], [7.524, 7.031, 5.62], [8.573, 6.196, 10.752], [1.204, 1.575, 10.267], [2.306, 0.413, 6.246], [3.689, 0.806, 9.988], [7.704, 5.474, 5.958], [7.001, 9.549, 8.802], [0.225, 5.644, 5.751], [2.143, 3.384, 6.016], [7.676, 8.526, 6.182], [5.615, 3.677, 7.797], [6.231, 4.824, 5.552], [2.024, 1.841, 5.512], [4.908, 6.657, 9.647], [8.866, 2.1, 10.557], [0.423, 7.21, 5.295], [0.58, 5.734, 7.345], [1.295, 9.807, 5.58], [1.266, 4.502, 5.187], [0.193, 8.676, 6.02], [4.897, 6.48, 11.271], [7.512, 5.059, 11.154], [7.798, 1.48, 9.564], [7.759, 8.482, 12.222], [6.168, 1.271, 13.143], [4.95, 1.93, 12.194], [4.768, 1.884, 10.578], [9.344, 6.589, 21.722], [1.438, 6.058, 14.548], [7.595, 9.342, 23.495], [5.847, 8.053, 23.115], [5.436, 7.506, 18.666], [2.349, 4.069, 21.532], [7.639, 7.49, 16.646], [4.099, 1.659, 23.554], [0.76, 5.235, 19.776], [2.589, 7.351, 18.729], [5.959, 5.15, 17.699], [9.351, 2.81, 23.12], [0.596, 0.225, 22.021], [5.853, 4.061, 21.535], [0.6, 1.659, 23.548], [4.051, 10.181, 19.775], [8.827, 10.044, 17.543], [8.589, 9.436, 14.866], [9.345, 8.054, 23.114], [9.372, 9.491, 19.485], [4.092, 9.343, 23.489], [7.596, 6.901, 23.542], [4.18, 2.473, 19.763], [8.236, 2.181, 16.205], [4.05, 5.059, 19.509], [7.808, 8.113, 19.493], [7.596, 5.47, 22.015], [7.455, 1.292, 17.8], [2.423, 9.992, 17.684], [4.059, 4.946, 15.703], [6.004, 9.228, 19.45], [0.64, 2.704, 19.874], [2.124, 9.137, 19.466], [4.094, 6.903, 23.541], [4.096, 4.098, 23.487], [2.334, 3.554, 19.371], [10.156, 2.745, 15.724], [0.592, 9.344, 23.486], [4.095, 5.472, 22.015], [7.386, 6.496, 18.379], [7.381, 5.17, 19.944], [7.601, 1.657, 23.556], [4.097, 0.225, 22.027], [0.598, 4.1, 23.483], [4.072, 6.326, 17.683], [5.85, 9.312, 21.537], [2.347, 6.592, 21.717], [5.851, 2.807, 23.122], [2.349, 1.339, 21.733], [10.438, 7.873, 16.712], [5.846, 6.585, 21.725], [0.595, -0.024, 19.901], [2.344, 9.315, 21.531], [9.349, 4.064, 21.532], [2.35, 2.811, 23.118], [5.85, 1.336, 21.74], [4.073, 1.136, 18.079], [7.633, 0.145, 19.864], [9.347, 1.34, 21.736], [7.598, 0.222, 22.028], [2.072, 5.352, 17.296], [3.804, 7.817, 16.326], [9.267, 6.93, 13.875], [2.346, 8.055, 23.111], [0.278, 8.043, 19.449], [5.784, 3.791, 19.341], [0.596, 5.474, 22.01], [7.601, 4.098, 23.49], [9.341, 9.315, 21.535], [9.61, 3.844, 19.34], [0.593, 6.558, 18.159], [0.597, 6.904, 23.537], [5.928, -0.083, 17.891], [4.056, 0.365, 16.031], [8.904, 8.64, 16.401], [5.707, 2.442, 17.648], [1.599, 3.407, 15.119], [0.305, 0.92, 15.118], [7.815, 2.771, 19.101], [2.324, 4.912, 15.579], [10.334, 3.37, 17.509], [3.124, 9.392, 16.138], [6.529, 3.944, 15.618], [9.009, 8.577, 13.414], [10.423, 5.626, 13.778], [10.419, 9.454, 12.831], [2.14, 9.319, 14.662], [5.828, 1.942, 14.521], [2.71, 2.495, 17.701], [9.254, 5.675, 18.183], [1.882, 0.921, 12.794], [9.556, 4.339, 14.588], [0.946, -0.147, 13.945], [3.437, 2.03, 14.511]]}, "run_times": ["melt and quench of 2 cells with the learned potential PET-MAD, 64 runs (166 atoms): 2,012 to 7,295 s each on 4 vCPUs (AMD EPYC, Intel Xeon).", "r²SCAN relaxation, 128 runs (166 atoms): 103 to 1,021 s each on 16 vCPUs (AMD EPYC, Intel Xeon).", "HSE06 single point, 4 runs (166 atoms): 735 to 802 s each on 16 vCPUs (AMD EPYC, Intel Xeon)."]}